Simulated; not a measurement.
{"formula": "Pb2O3", "space_group": "R-3", "property": "band gap", "method": {"name": "HSE06, without phonons or spin–orbit coupling, but for the values that name the coupling", "program": "dft", "known_error": "In our tests on 150 semiconductors to which it gave 1 to 4 eV, HSE06 missed the measured gap by 0.3 eV on average, and was up to about 1 eV too narrow in ionic ones."}, "notes": ["HSE06's band edges were sought on its k-mesh, at points where the ground state's bands lie at or near their edges, and where its own levels pointed to a narrower gap. So a place that symmetry doesn't fix is usually taken from those bands, and is only rough.", "The change that spin–orbit coupling makes to the gap is from HSE06 made self-consistent with it.", "In our tests on 16 gaps under 4 eV, HSE06 with the coupling was 0.2 eV narrower than measured on average, and it can be 1 eV narrower in an ionic crystal.", "Coordinates of k are in the reciprocal axes of the conventional cell."], "caution": "The crystal's structure or ground state is in some doubt; see the notes after the results.", "structure": {"cell": {"a": 5.693, "c": 19.052}, "sites": [["Pb", "6c", 0, 0, 0.1173], ["Pb", "6c", 0, 0, 0.3356], ["O", "18f", 0.0042, 0.3578, 0.938]], "relaxed_in": "r²SCAN", "starting_structure": "a calculated one from the Open Quantum Materials Database"}, "values": {"band_gap_eV": 2.65, "gap_type": "indirect", "valence_top_at": "near k = (0.63, −0.37, 0.8)", "conduction_bottom_at": "zone-boundary point k = (0, 0, 1.5)", "least_direct_gap_eV": 3.07, "least_direct_gap_at": "near k = (0.09, 0.06, 1.49)", "band_gap_with_spin_orbit_eV": 2.58, "least_direct_gap_with_spin_orbit_eV": 3.01}, "ground_state": {"method": "r²SCAN", "program": "dft", "energy_above_hull_meV_per_atom": 30, "band_gap_eV": 2.04, "band_gap_with_spin_orbit_eV": 1.98, "magnetic_order": "none"}, "notes_on_the_results": {"notes": ["The remaining notes are on the crystal's structure and ground state.", "Another structure of this formula, one from the Materials Project in space group P2_1/c, lies 21 meV per atom below the crystal."]}, "run_times": {"this_property": ["HSE06 single point with band energies, 2 runs (10 atoms): 12 s (25 k-points, bands at 3 k-points) and 17 s (4×4×4 k-mesh, bands at 4 k-points) on 16 vCPUs (AMD EPYC).", "HSE06+SOC single point with band energies (10 atoms, 25 k-points, bands at 3 k-points): 57 s on 16 vCPUs (AMD EPYC).", "Together these used 23 vCPU-minutes."]}}